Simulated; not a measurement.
{"formula": "KNiAs", "space_group": "C2/m", "property": "relaxed structure and formation energy", "method": {"name": "r²SCAN+rVV10", "program": "dft"}, "notes": ["A learned potential took the relaxation's first steps, and DFT finished it. No distortion of lower symmetry was looked for, except any that an order of spins or orbitals brings, so the crystal may be unstable against one.", "The hull is built from a list of measured and predicted phases of these elements, in the same method. Most of those were relaxed by a learned potential and then loosely by DFT, which in a few left the potential's cell as it was.", "In our tests the cohesive energies of 22 transition metals missed by 0.4 eV per atom on average, and a compound carries its elements' errors in proportion.", "The states at the Fermi level are averaged over about 0.1 eV.", "The formation energy is relative to bcc K, ferromagnetic fcc Ni and grey As.", "Our list of phases has no other structure of this formula, so none was compared."], "structure": {"cell": {"a": 12.395, "b": 4.061, "c": 6.09, "beta": 106.81}, "sites": [["K", "4i", 0.1022, 0, 0.3062], ["Ni", "4i", 0.2085, 0, 0.888], ["As", "4i", 0.3706, 0, 0.1846]], "relaxed_in": "r²SCAN+rVV10", "before_relaxation": {"source": "a calculated one from the Alexandria database", "space_group": "C2/m", "cell": {"a": 12.611, "b": 4.13, "c": 6.247, "beta": 106.8}, "sites": [["K", "4i", 0.1023, 0, 0.308], ["Ni", "4i", 0.208, 0, 0.8894], ["As", "4i", 0.3699, 0, 0.1815]]}}, "values": {"formation_energy_eV_per_atom": -0.411, "energy_above_hull_meV_per_atom": 26, "cohesive_energy_eV_per_atom": 3.38, "band_gap_eV": 0.0, "states_at_fermi_level_per_eV_per_atom": 0.54, "unenhanced_sommerfeld_coefficient_mJ_per_K2_per_mol_of_atoms": 1.28, "density_g_per_cm3": 3.91, "volume_Å3_per_atom": 24.45, "magnetic_order": "none", "dimensions_of_bonding": 3, "is_polar": false, "nearest_neighbours_Å": {"Ni–As": 2.24, "K–Ni": 3.19}, "neighbours": {"K": "5 Ni at 3.19 to 3.69 Å, 7 As at 3.42 to 3.71 Å and 4 K (1 at 3.86, 1 at 3.93 and 2 at 4.06 Å)", "Ni": "3 As (2 at 2.24 and 1 at 2.28 Å), 2 Ni at 2.50 Å and 5 K at 3.19 to 3.69 Å", "As": "3 Ni (2 at 2.24 and 1 at 2.28 Å) and 7 K at 3.42 to 3.71 Å"}, "lowest_mixture_of_other_formulas": [{"formula": "K2NiAs2", "space_group": "Cmcm", "share_of_atoms": 0.833, "formation_energy_eV_per_atom": -0.525, "structure_is_from": "the Materials Project"}, {"formula": "Ni", "share_of_atoms": 0.167}], "energy_above_that_mixture_meV_per_atom": 26}, "notes_on_the_results": {"notes": ["Through its 3 As, Ni shares edges with 2 Ni, and corners with 2 Ni (Ni–As–Ni 130°). That count leaves out K.", "The relaxed crystal is itself among the listed phases, one from Alexandria.", "No lower state came from starting with parallel or opposed spins. The first, coarse run had moments, which died in the relaxation."], "on_the_method": {"known_error": "On compounds with a large volume per atom in our tests, it missed measured formation enthalpies by 0.06 eV per atom and volumes by 1.7% on average. Its competing phases and elements may have used any of our builds. Put on one zero, their energies agreed within 0.13 meV per atom in nine of ten, but about one magnetic run in fifty ended in another state."}}, "run_times": {"relaxation_and_ground_state": ["The learned potential PET-OMat, first guess at the structure, which DFT may not use (6 atoms): 8 s on 4 vCPUs (Intel Xeon).", "r²SCAN+rVV10 single point, 5 runs (6 atoms): from 11 s (240 k-points, light settings) to 18 s (72 k-points, spin-polarised) on 4 vCPUs (Intel Xeon), summing to 67 s.", "r²SCAN+rVV10 single point, 9 runs: from 10 s (6 atoms, 225 k-points, spin-polarised, light settings) to 27 s (12 atoms, 144 k-points, spin-polarised, light settings) on 16 vCPUs (Intel Xeon), summing to 2.4 min.", "r²SCAN+rVV10 relaxation, 2 runs (6 atoms, 240 k-points, spin-polarised, 6 steps): 25 to 35 s each on 16 vCPUs (Intel Xeon).", "r²SCAN+rVV10 single point with band energies (6 atoms, 336 k-points, bands at 463 k-points): 15 s on 16 vCPUs (Intel Xeon).", "Together these used 63 vCPU-minutes."]}}